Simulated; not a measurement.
{"material": "amorphous Hf₀.₇Nb₀.₃O₂.₁₅ on 4H-SiC", "family": "amorphous insulators on GaN and silicon carbide", "design": {"channel": "4H-SiC", "host": "Hf", "guest": "Nb", "share": 0.3, "nitrogen": 0}, "what": "one cell of amorphous Hf₀.₇Nb₀.₃O₂.₁₅", "formula": "Hf23Nb10O71", "method": "Quenched from the melt with the learned potential PET-MAD, which also gave the vibrations, and relaxed with its cell in r²SCAN (our DFT code). The gap with vibrations is from one snapshot, so its difference from the gap at rest is noisy. A gap is at Γ. It passes over one filled level for every 20 anions, and up to as many empty ones that are spread over fewer than ten atoms. The optical permittivity is from r²SCAN in VASP.", "check_against_measurements": {"summary": "Barriers for holes were compared with 18 photoemission values from three groups, mostly of simple oxides on GaN. A change of insulator within one group's values was 0.63 eV off, against 1.03 eV for predicting no change, but among the metal oxides alone it was hardly better than predicting no change. Barriers for electrons failed the same check (1.6 eV off, no better than no change), and oxynitrides, the interface's own dipole and the other properties are unchecked.", "properties": {"barrier for holes": {"bar": "missed, with an error in a change of 0.63 eV, where 0.5 was allowed and predicting no change gives 1.03", "least_change_taken_as_resolved": "0.65 eV"}}, "failed": {"barrier for electrons": "an error in a change of 1.63 eV, against a bar of 0.50 and 1.60 for predicting no change"}}, "known_limit": "Against 12 measured cases on GaN and SiC, ten of this method's conduction edges were within about 0.8 eV, as often high as low. MgO's was about 3 eV too low, and that of an oxide of Al and Ti 1.5 eV too high. So a change in the barrier for electrons between insulators was no better than predicting none.", "caveats": ["By our own rule, a cell is partly crystallised if its cations' strongest Bragg peak is over half a perfect crystal's. Glassy ones have 0.15 to 0.4 of it, and some lie between.", "The hybrid's gaps of these glasses can miss those of real films by about 2 eV either way. Silica's is 9.9 eV against a measured 8.9 (Afanas'ev and Stesmans, 2000), and MgO's barriers on GaN are 2.3 eV for holes and 0.1 for electrons, against a measured 1.2 and 2.8 (Supardan and colleagues, 2019)."], "quench_ps": 13.8, "partly_crystallised": false, "density_g_cm3": 6.399, "optical_permittivity_zz": 3.722, "gap_ev": {"r2scan": 3.815, "hse06": 5.041, "dielectric_dependent_pbe0": 5.986, "dielectric_dependent_pbe0_with_vibrations": 5.918}, "cations": {"Hf": {"anions_around": 5.957, "median_bond_angstrom": 2.086}, "Nb": {"anions_around": 5.1, "median_bond_angstrom": 1.932}}, "largest_force_left_ev_angstrom": 0.041, "structure_from_learned_potential": {"lattice_angstrom": [[11.729, 0.0, 0.0], [0.0, 11.729, 0.0], [0.0, 0.0, 11.729]], "sites_fractional": [["O", 0.1976, 0.7119, 0.4792], ["Hf", 0.7428, 0.0152, 0.4217], ["Hf", 0.0197, 0.0778, 0.3461], ["O", 0.656, 0.158, 0.469], ["Hf", 0.313, 0.6945, 0.3678], ["O", 0.0501, 0.5131, 0.8075], ["O", 0.1377, 0.9039, 0.0744], ["Hf", 0.6313, 0.3223, 0.4028], ["O", 0.0573, 0.3236, 0.6765], ["O", 0.8933, 0.9522, 0.3291], ["Hf", 0.5668, 0.7873, 0.4777], ["O", 0.3503, 0.0397, 0.849], ["O", 0.7165, 0.0678, 0.2575], ["O", 0.419, 0.4378, 0.1045], ["O", 0.3693, 0.5735, 0.4883], ["Hf", 0.8019, 0.8628, 0.2081], ["O", 0.9503, 0.5724, 0.6042], ["O", 0.3228, 0.4462, 0.8346], ["Hf", 0.4936, 0.8089, 0.1829], ["O", 0.0845, 0.2037, 0.4693], ["O", 0.2384, 0.3195, 0.077], ["Hf", 0.0734, 0.1765, 0.8099], ["O", 0.6603, 0.2106, 0.8429], ["O", 0.9139, 0.4079, 0.1209], ["O", 0.6388, 0.8878, 0.1347], ["O", 0.3967, 0.8074, 0.4719], ["O", 0.4927, 0.7117, 0.6321], ["O", 0.4754, 0.9864, 0.245], ["O", 0.316, 0.8246, 0.2433], ["O", 0.0041, 0.2574, 0.2884], ["Nb", 0.2043, 0.9964, 0.5725], ["Nb", 0.4995, 0.1103, 0.5444], ["Nb", 0.4502, 0.9657, 0.9324], ["O", 0.5115, 0.8438, 0.8548], ["O", 0.3107, 0.6079, 0.0013], ["O", 0.4748, 0.2516, 0.4631], ["O", 0.8258, 0.3911, 0.8546], ["Nb", 0.9546, 0.232, 0.5668], ["O", 0.5935, 0.9621, 0.5312], ["Hf", 0.447, 0.6937, 0.9214], ["O", 0.7662, 0.2165, 0.0368], ["O", 0.6217, 0.408, 0.9686], ["O", 0.3203, 0.6985, 0.8007], ["O", 0.9938, 0.2862, 0.9224], ["O", 0.8401, 0.5713, 0.9876], ["Nb", 0.5887, 0.2564, 0.9783], ["Hf", 0.8637, 0.2543, 0.1763], ["O", 0.9025, 0.1812, 0.7128], ["O", 0.2323, 0.2414, 0.8187], ["Hf", 0.282, 0.193, 0.9776], ["Hf", 0.5765, 0.5647, 0.6507], ["O", 0.4736, 0.4288, 0.646], ["Hf", 0.2171, 0.5656, 0.8553], ["Nb", 0.2558, 0.9535, 0.1612], ["O", 0.8473, 0.7078, 0.2059], ["Hf", 0.3761, 0.3158, 0.7418], ["O", 0.3912, 0.8498, 0.0382], ["O", 0.6636, 0.4305, 0.5242], ["Nb", 0.1223, 0.3586, 0.3488], ["O", 0.4394, 0.2523, 0.9156], ["O", 0.753, 0.3026, 0.288], ["O", 0.5063, 0.429, 0.3478], ["O", 0.6684, 0.5152, 0.1864], ["O", 0.8499, 0.5287, 0.3626], ["Nb", 0.5864, 0.0595, 0.1642], ["Hf", 0.9985, 0.0088, 0.0333], ["O", 0.1043, 0.4516, 0.4764], ["O", 0.1158, 0.0768, 0.6752], ["Hf", 0.9698, 0.4528, 0.9528], ["O", 0.346, 0.0617, 0.0748], ["O", 0.484, 0.1698, 0.6834], ["Hf", 0.8047, 0.5301, 0.5212], ["Hf", 0.3762, 0.4016, 0.483], ["O", 0.6733, 0.654, 0.5207], ["Hf", 0.5043, 0.5348, 0.2109], ["Hf", 0.7181, 0.5205, 0.8812], ["Hf", 0.8278, 0.2175, 0.8699], ["O", 0.69, 0.8572, 0.3671], ["O", 0.572, 0.0589, 0.9945], ["O", 0.2853, 0.326, 0.603], ["O", 0.1273, 0.5101, 0.0058], ["Hf", 0.3121, 0.7127, 0.6152], ["O", 0.1071, 0.9687, 0.4546], ["O", 0.1368, 0.1029, 0.9575], ["Nb", 0.2613, 0.4793, 0.1112], ["O", 0.886, 0.1059, 0.4766], ["O", 0.5196, 0.6711, 0.0847], ["O", 0.2035, 0.5751, 0.6687], ["O", 0.8768, 0.3576, 0.5273], ["Hf", 0.8269, 0.5447, 0.197], ["O", 0.7348, 0.5444, 0.7115], ["O", 0.3497, 0.0549, 0.5194], ["O", 0.3236, 0.5748, 0.239], ["O", 0.5555, 0.2159, 0.1431], ["O", 0.5589, 0.595, 0.8349], ["O", 0.931, 0.0756, 0.8933], ["O", 0.2421, 0.8675, 0.6502], ["Nb", 0.0735, 0.4842, 0.6379], ["O", 0.9551, 0.1012, 0.1666], ["O", 0.1342, 0.4615, 0.2301], ["O", 0.1723, 0.0454, 0.2551], ["O", 0.2739, 0.3281, 0.3599], ["O", 0.8795, 0.8991, 0.0662], ["O", 0.5091, 0.6996, 0.316]]}, "structure_after_r2scan": {"lattice_angstrom": [[11.786, 0.002, 0.251], [0.002, 11.655, -0.172], [0.251, -0.172, 11.664]], "sites_fractional": [["O", 0.1934, 0.72, 0.4875], ["Hf", 0.743, 0.0154, 0.4231], ["Hf", 0.0199, 0.0757, 0.3433], ["O", 0.6535, 0.1601, 0.4674], ["Hf", 0.3085, 0.6996, 0.3716], ["O", 0.047, 0.5212, 0.8122], ["O", 0.1402, 0.8926, 0.0661], ["Hf", 0.6285, 0.3251, 0.4024], ["O", 0.0561, 0.3277, 0.6781], ["O", 0.8926, 0.9518, 0.3265], ["Hf", 0.5663, 0.7856, 0.4784], ["O", 0.3635, 0.0369, 0.8419], ["O", 0.7185, 0.0636, 0.2572], ["O", 0.418, 0.4359, 0.1019], ["O", 0.3598, 0.576, 0.4859], ["Hf", 0.8012, 0.8649, 0.2035], ["O", 0.9537, 0.579, 0.6066], ["O", 0.3189, 0.4497, 0.8374], ["Hf", 0.4946, 0.8099, 0.1835], ["O", 0.0831, 0.2061, 0.4646], ["O", 0.2354, 0.3172, 0.0767], ["Hf", 0.0763, 0.1734, 0.809], ["O", 0.6632, 0.2076, 0.8463], ["O", 0.9147, 0.4091, 0.1229], ["O", 0.6401, 0.8863, 0.1311], ["O", 0.3953, 0.8092, 0.4788], ["O", 0.4894, 0.7073, 0.6312], ["O", 0.4756, 0.9917, 0.2435], ["O", 0.3147, 0.8268, 0.2456], ["O", 0.0073, 0.2553, 0.2843], ["Nb", 0.205, 0.9866, 0.5664], ["Nb", 0.4975, 0.1129, 0.5424], ["Nb", 0.4547, 0.966, 0.9318], ["O", 0.5173, 0.8378, 0.8573], ["O", 0.3054, 0.6102, 0.0072], ["O", 0.4716, 0.2511, 0.4592], ["O", 0.827, 0.3888, 0.8557], ["Nb", 0.9554, 0.2347, 0.5689], ["O", 0.5911, 0.9639, 0.5325], ["Hf", 0.4447, 0.6918, 0.9242], ["O", 0.7674, 0.2143, 0.0416], ["O", 0.6224, 0.4089, 0.9717], ["O", 0.3194, 0.7011, 0.8075], ["O", 0.9931, 0.2854, 0.9222], ["O", 0.8371, 0.5717, 0.9903], ["Nb", 0.5839, 0.2576, 0.9808], ["Hf", 0.8692, 0.2531, 0.1752], ["O", 0.9065, 0.178, 0.7144], ["O", 0.2346, 0.2391, 0.8174], ["Hf", 0.2818, 0.1894, 0.974], ["Hf", 0.5787, 0.5641, 0.6528], ["O", 0.4689, 0.434, 0.6389], ["Hf", 0.2128, 0.5702, 0.8607], ["Nb", 0.2547, 0.9449, 0.1523], ["O", 0.8466, 0.7097, 0.2064], ["Hf", 0.3736, 0.3198, 0.7378], ["O", 0.3937, 0.8479, 0.0403], ["O", 0.6665, 0.4339, 0.5233], ["Nb", 0.1235, 0.3575, 0.3469], ["O", 0.4392, 0.2545, 0.9173], ["O", 0.7568, 0.3024, 0.2903], ["O", 0.5049, 0.4307, 0.3492], ["O", 0.6668, 0.517, 0.1931], ["O", 0.8539, 0.5311, 0.3638], ["Nb", 0.5913, 0.0612, 0.1645], ["Hf", 0.0021, 0.0007, 0.0268], ["O", 0.1114, 0.4513, 0.479], ["O", 0.1188, 0.0799, 0.6649], ["Hf", 0.968, 0.4537, 0.9547], ["O", 0.3438, 0.0569, 0.0671], ["O", 0.4856, 0.1786, 0.6821], ["Hf", 0.8099, 0.5342, 0.5254], ["Hf", 0.3691, 0.4036, 0.4785], ["O", 0.6776, 0.6587, 0.5249], ["Hf", 0.5013, 0.5335, 0.2107], ["Hf", 0.7204, 0.52, 0.8817], ["Hf", 0.8291, 0.2138, 0.8741], ["O", 0.6881, 0.8567, 0.3638], ["O", 0.5748, 0.0591, 0.9944], ["O", 0.283, 0.3274, 0.6036], ["O", 0.1246, 0.5064, 0.0087], ["Hf", 0.3104, 0.7134, 0.6212], ["O", 0.1077, 0.9684, 0.4483], ["O", 0.1396, 0.0964, 0.9504], ["Nb", 0.26, 0.4792, 0.1112], ["O", 0.8835, 0.1092, 0.4778], ["O", 0.5172, 0.6679, 0.0843], ["O", 0.2035, 0.5763, 0.6733], ["O", 0.8807, 0.3628, 0.5338], ["Hf", 0.8247, 0.546, 0.2005], ["O", 0.7379, 0.5427, 0.7107], ["O", 0.3494, 0.0527, 0.5221], ["O", 0.3218, 0.5748, 0.241], ["O", 0.5564, 0.2176, 0.1478], ["O", 0.5585, 0.59, 0.8355], ["O", 0.9349, 0.0719, 0.8926], ["O", 0.2344, 0.8674, 0.6593], ["Nb", 0.0726, 0.4884, 0.6412], ["O", 0.9562, 0.0958, 0.1617], ["O", 0.1327, 0.4638, 0.2328], ["O", 0.1704, 0.0435, 0.2462], ["O", 0.2745, 0.3264, 0.3518], ["O", 0.883, 0.8909, 0.0579], ["O", 0.5074, 0.7021, 0.3158]]}, "run_times": ["r²SCAN and HSE06 on the channel's crystal in our DFT code (8 atoms): 8 s on 16 vCPUs (Intel Xeon).", "melt, quench and vibrations of the glass with PET-MAD, 6 runs (104 atoms): 2,087 to 2,902 s each on 4 vCPUs (AMD EPYC).", "r²SCAN relaxation of the glass in our DFT code, 6 runs (104 atoms): 132 to 905 s each on 16 vCPUs (AMD EPYC, Intel Xeon).", "levels of the glass in our DFT code, once with HSE06 and twice with dielectric-dependent PBE0, 6 runs (104 atoms): 396 to 592 s each on 16 vCPUs (AMD EPYC, Intel Xeon).", "melt and quench of the insulator on the channel with PET-MAD, 10 runs (265 atoms): 1,234 to 2,702 s each on 16 vCPUs (AMD EPYC, Intel Xeon).", "r²SCAN relaxation of the stack in our DFT code, 10 runs (361 atoms): 233 to 558 s each on 16 vCPUs (AMD EPYC, Intel Xeon)."]}